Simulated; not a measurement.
{"formula": "Sc5S7", "space_group": "C2/m", "property": "surface energy and work function", "of": {"face": "(1 0 1)", "termination": "S, with S at 0.25 Å, S at 0.81 Å and Sc at 1.24 Å beneath it as cut"}, "method": {"name": "r²SCAN on a slab", "program": "dft", "known_error": "In our r²SCAN tests, work functions were 0.2 eV too low on average and up to 0.7 (37 faces of 16 crystals), and five elements' mean surface energies within 21% of measurement; compounds' are untested."}, "notes": ["The surface stress is rough: in our test on one face of a metal, it went from 0.8 to 1.9 N/m with the mesh and the thickness.", "The cut breaks 12.2 Sc–S (2.57 to 2.66 Å) bonds per nm², for the two new faces together.", "The slab is bare and stoichiometric. A learned potential (PET-OMat) chose its cut and starting positions, from which r²SCAN relaxed it, with its middle held. A reconstruction may have been missed, and no other thickness was tried."], "values": {"surface_energy_J_per_m2": 0.64, "work_function_eV": 4.39, "tensile_surface_stress_averaged_over_directions_N_per_m": 1.3, "outer_atoms_move_out_from_slab_middle_A": {"S": -0.21}}, "structure": {"cell": {"a": 12.052, "b": 3.58, "c": 11.069, "beta": 104.26}, "sites": [["Sc", "2a", 0, 0, 0], ["Sc", "4i", 0.1123, 0, 0.4224], ["Sc", "4i", 0.3003, 0, 0.1852], ["S", "2d", 0, 0.5, 0.5], ["S", "4i", 0.0401, 0, 0.7857], ["S", "4i", 0.2592, 0, 0.6453], ["S", "4i", 0.3419, 0, 0.9489]], "relaxed_in": "r²SCAN", "starting_structure": "a calculated one, made by putting other elements into a structure from the Materials Project or the Crystallography Open Database and relaxing it with the learned potential PET-OMat", "slab": {"atoms": 36, "thickness_A": 10.6, "surface_cell": {"a": 3.58, "b": 18.26, "gamma": 90.0}}}, "ground_state": {"method": "r²SCAN", "program": "dft", "energy_above_hull_meV_per_atom": 51, "magnetic_order": "none"}, "run_times": {"this_property": ["The learned potential PET-OMat, first guess at the structure, which DFT may not use (12 atoms): 12 s on 4 vCPUs (AMD EPYC).", "The learned potential PET-OMat, screening and relaxations of candidate slabs, 3 runs (at most 112 atoms): from 99 s (1 face) to 6.3 min (15 faces) on 16 vCPUs (AMD EPYC), summing to 10 min.", "r²SCAN relaxation in a fixed cell, 4 runs (cell with vacuum): from 21 s (12 atoms, 66 k-points, 4 steps) to 56 s (72 atoms, 12 k-points, 5 steps) on 16 vCPUs (AMD EPYC), summing to 2.2 min.", "r²SCAN single point, 5 runs: from 14 s (12 atoms, 144 k-points, cell with vacuum) to 55 s (72 atoms, 25 k-points, cell with vacuum) on 16 vCPUs (AMD EPYC), summing to 2.8 min.", "r²SCAN single point, 2 runs (12 atoms): 73 s (912 k-points) and 1.9 min (1,008 k-points) on 4 vCPUs (Intel Xeon 6975P-C).", "Together these used 4.3 vCPU-hours.", "These runs were for 4 cuts of its faces together."]}}